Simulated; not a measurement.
{"formula": "Rb2B10O14(OH)4·H2O", "space_group": "P-1", "property": "band gap", "method": {"name": "HSE06, without phonons or spin–orbit coupling, but for the values that name the coupling", "program": "dft"}, "notes": ["Coordinates of k are in the reciprocal axes of the conventional cell."], "caution": "The crystal's structure or ground state is in some doubt; see the notes after the results.", "structure": {"cell": {"a": 7.602, "b": 9.236, "c": 12.104, "alpha": 99.62, "beta": 106.99, "gamma": 91.56}, "sites": [["Rb", "2i", 0.0097, 0.4564, 0.2426], ["Rb", "2i", 0.4026, 0.2087, 0.7092], ["H", "2i", 0.0861, 0.8272, 0.5934], ["H", "2i", 0.1207, 0.3694, 0.4984], ["H", "2i", 0.2824, 0.8503, 0.7758], ["H", "2i", 0.1464, 0.9742, 0.7794], ["H", "2i", 0.2406, 0.1133, 0.1312], ["H", "2i", 0.3596, 0.9158, 0.0225], ["B", "2i", 0.0838, 0.146, 0.9738], ["B", "2i", 0.0871, 0.8415, 0.4334], ["B", "2i", 0.0973, 0.8392, 0.2307], ["B", "2i", 0.1335, 0.6723, 0.0578], ["B", "2i", 0.2787, 0.0259, 0.3992], ["B", "2i", 0.3108, 0.5431, 0.5588], ["B", "2i", 0.325, 0.4572, 0.0587], ["B", "2i", 0.4626, 0.2564, 0.3995], ["B", "2i", 0.4891, 0.7415, 0.9689], ["B", "2i", 0.4924, 0.6361, 0.7659], ["O", "2i", 0.007, 0.742, 0.9799], ["O", "2i", 0.02, 0.7873, 0.3166], ["O", "2i", 0.0276, 0.7762, 0.5106], ["O", "2i", 0.0512, 0.1054, 0.8569], ["O", "2i", 0.1991, 0.9093, 0.7266], ["O", "2i", 0.1752, 0.7147, 0.1745], ["O", "2i", 0.1899, 0.4425, 0.4738], ["O", "2i", 0.2106, 0.965, 0.4768], ["O", "2i", 0.205, 0.5529, 0.0057], ["O", "2i", 0.2125, 0.0762, 0.0473], ["O", "2i", 0.2422, 0.9598, 0.2861], ["O", "2i", 0.3403, 0.5445, 0.6753], ["O", "2i", 0.3775, 0.4613, 0.1752], ["O", "2i", 0.3838, 0.3541, 0.9831], ["O", "2i", 0.3893, 0.1537, 0.4476], ["O", "2i", 0.4097, 0.2636, 0.2838], ["O", "2i", 0.4026, 0.6452, 0.5195], ["O", "2i", 0.4154, 0.7276, 0.8509], ["O", "2i", 0.4432, 0.8427, 0.0495]], "relaxed_in": "r²SCAN", "starting_structure": "a measured one from the Crystallography Open Database"}, "values": {"band_gap_eV": 7.73, "gap_type": "indirect", "valence_top_at": "zone-boundary point k = (0.5, 0, −0.5)", "conduction_bottom_at": "Γ", "least_direct_gap_eV": 7.79, "least_direct_gap_at": "Γ", "band_gap_with_spin_orbit_eV": 7.73}, "ground_state": {"method": "r²SCAN", "program": "dft", "energy_above_hull_meV_per_atom": 0, "band_gap_eV": 6.58, "magnetic_order": "none"}, "notes_on_the_results": {"notes": ["Spin–orbit coupling doesn't change the gap in r²SCAN on this structure, and so is taken not to change HSE06's.", "The remaining notes are on the crystal's structure and ground state.", "The crystal's relaxation moved far from the starting structure."], "on_the_method": {"known_error": "In our tests on 19 crystals other than halides to which it gave over 6 eV, HSE06 missed the measured gap, mostly an edge of absorption, by 0.65 eV on average, and was usually too narrow."}}, "run_times": {"this_property": ["HSE06 single point with band energies (74 atoms, 12 k-points, bands at 6 k-points): 86 s on 32 vCPUs (Intel Xeon).", "r²SCAN+SOC single point with band energies (74 atoms, 12 k-points, with a search for the band edges over many further k-points): 97 s on 16 vCPUs (Intel Xeon).", "Together these used 72 vCPU-minutes.", "Of these, the runs added for a study of the band edges with spin–orbit coupling (methods run: r²SCAN+SOC) used 26 vCPU-minutes.", "A calculation may also rest on runs that weren't added for it."]}}